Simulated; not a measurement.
{"formula": "PrErH2Cl4", "space_group": "P-6m2", "property": "point defect", "of": {"defect": "Mg on Pr's site"}, "method": {"name": "HSE06 supercell at one k-point, with the atoms held where r²SCAN+rVV10 left them after a search in PBEsol, and corrected for its size", "program": "VASP 6.6.1, with our DFT code for the band gap and the permittivities, and pydefect 0.10.1 for the correction"}, "notes": ["Charges from +1 to −1 were calculated, in a supercell of 56 atoms whose images lie 10.1 Å apart. There, at one mean-value k-point, away from Γ, VASP relaxed eleven defect structures with PBEsol, and then, with r²SCAN+rVV10, the best at each charge that the defect held. A relaxation stops, often at its first step in the second functional, once it is predicted to gain under 4 meV more in the first or 8 meV in the second, and that gain is counted. One that runs out of steps may have up to 50 meV left. The size correction (after Kumagai and Oba) uses a static permittivity of 3.8 to 8.7 by axis.", "This Mg has no valence electron left to give once the defect's charge is −1, so at +1 the further holes are on the host's atoms. Only the nearest neighbours are listed, so longer bonds may be left out.", "The remaining notes are on the crystal's structure and ground state.", "Pr and Er are calculated as trivalent, with their 4f electrons held in the core, so those moments and levels are left out. Their PAW files are pslibrary's, regenerated with an added f projector that was set by agreement with VASP.", "The gap in r²SCAN+rVV10 is usually too narrow, but the 4f levels that are left out, above all Pr's and Tb's, can really lie inside a wide gap, and make the real one narrower still."], "caution": "Some of these results are doubtful; see the notes after them.", "values": {"host_band_gap_eV": 5.0, "stable_charges": [1, -1], "transition_levels": [{"charges": "+1/-1", "above_valence_band_eV": 2.11, "below_conduction_band_eV": 2.89}]}, "structure": {"cell": {"a": 3.813, "c": 12.943}, "sites": [["Pr", "1a", 0, 0, 0], ["Er", "1b", 0, 0, 0.5], ["H", "1c", "1/3", "2/3", 0], ["H", "1f", "2/3", "1/3", 0.5], ["Cl", "2h", "1/3", "2/3", 0.3691], ["Cl", "2i", "2/3", "1/3", 0.1424]], "relaxed_in": "r²SCAN+rVV10", "starting_structure": "a calculated one from the Open Quantum Materials Database"}, "ground_state": {"method": "r²SCAN+rVV10", "program": "our DFT code", "energy_above_hull_meV_per_atom": 31, "magnetic_order_without_4f_moments": "none"}, "notes_on_the_results": {"notes": ["VASP then ran HSE06 on four of the defect's structures and on the perfect cell, with the atoms held. Those are the states that were stable in r²SCAN or might become so, and the hybrid hasn't tested any other charge. The valence-band top is the perfect cell's highest level, moved by r²SCAN's step from its k-point to the true top, and the gap of 5.0 eV is HSE06's by our DFT code. The 4f electrons of Pr and Er are held in the core, so any band edge, level or trapping that they would bring is left out.", "As the Fermi level rises through the gap, the defect's charge goes from +1 to −1. (+1/−1) lies 2.11 eV above the valence-band top and 2.89 eV below the conduction-band bottom. It takes more than one electron at once (negative U), and there the charge 0 lies 0.46 eV higher.", "Counting from the valence-band top, the study from r²SCAN+rVV10's energies, in the same gap, has (+1/−1) at 1.96 eV.", "At a charge of −1, it has 3 H at 2.00 Å and 3 Cl at 2.59 Å, where Pr had 3 H at 2.20 Å and 6 Cl at 2.87 Å (of which 3 Cl are now 3.37 Å away), and lies 0.5 Å off the site. At a charge of +1, it has 2 H at 1.90 to 2.02 Å and 4 Cl at 2.42 to 2.63 Å, where Pr had 3 H at 2.20 Å and 6 Cl at 2.87 Å (of which 1 H is now 3.09 Å away and 2 Cl are now 3.14 to 3.88 Å away), and lies 0.7 Å off the site, and one H atom has moved 2.4 Å off its site, and one Cl and one H have formed a bond of 1.34 Å.", "Not every starting structure settled in the search for a distortion that traps a hole at a charge of −1, so a lower state at a charge of 0 may have been missed.", "HSE06 often makes so wide a gap too narrow, by a few tenths of an eV or, in the widest, by over 2 eV, so levels may lie further from one edge or both than is given, and one just inside the true gap may be missed."], "on_the_method": {"known_error": "Only two deep acceptors' levels were checked, which were 0.06 and 0.13 eV deeper than measured."}}, "run_times": {"this_property": ["Our DFT code, r²SCAN single point, 2 runs (8 atoms): 4 s (72 k-points) and 5 s (300 k-points) on 4 vCPUs (AMD EPYC).", "Our DFT code, r²SCAN single point with band energies, 3 runs (8 atoms): from 8 s (72 k-points, bands at 8 k-points) to 15 s (72 k-points, bands at 64 k-points) on 4 vCPUs (Intel Xeon), summing to 31 s.", "Our DFT code, HSE06 single point with band energies (8 atoms, 50 k-points, bands at 1 k-point): 13 s on 16 vCPUs (AMD EPYC).", "Our DFT code, r²SCAN DFPT Γ-point phonons, permittivity and Born charges with their ground state (8 atoms, 72 k-points, 72-point k-mesh for the field's response in a reduced basis, 200-point k-mesh for the sum of the electric susceptibility): 1.7 min on 4 vCPUs (AMD EPYC).", "pydefect, finite-size charge corrections, 27 runs: 2 to 3 s each on 4 vCPUs, summing to 60 s.", "Its runs, timed or not, include those on the perfect crystal, and the semilocal search for the defect's structures."]}}